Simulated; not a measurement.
{"formula": "GaAlSb2", "space_group": "P-4m2", "property": "a dopant's or impurity's charge states, levels and formation energy", "of": {"defect": "Mn on Ga's site"}, "series": ["Guests on Ga's site in GaAlSb2 (P-4m2)", "Mn on Ga's site in different crystals"], "results": {"r²SCAN+rVV10": {"method": {"name": "r²SCAN+rVV10 supercell at one k-point, searched from several starting structures in PBEsol, corrected for its size, and set against HSE06's band edges, with the energies of the states that are stable or nearly so from a larger supercell of 96 atoms at four k-points", "program": "VASP 6.6.1 for the supercells and the alignment of the band edges, and our DFT code for the host's permittivities, gap in HSE06 and competing phases, with our own scripts for the search, the relaxations and the size correction", "known_error": "As it's run here, against 45 measured levels of 3d metals on a site (19 in Si or Ge), this method was 0.21 eV off on average, or 17% of the gap (101% at worst), and mostly too high, where guessing mid-gap is 24% off. Any that it didn't find in the gap (8) count as at its edge. That missed our pass mark, since it often mistook the change from one guest to another. As it's run here, 30 levels of 3d metals were 0.19 eV from measured ones on average, or 22% of their mean depth, and mostly too high. Any that it didn't find in the gap (1) count as at its edge. The tests of the method as it's run here weren't blind: the calculation, and our rules for which values count, were refined after results on those cases had been seen, though nothing was fitted to them. With earlier builds and no larger supercell, a blind test passed our mark on 28 levels of Ti to Cu, nearly all in tetrahedral semiconductors, whose depths were 0.18 eV from measured ones on average (21% of the mean depth), though both in gaps of over 3.5 eV were 0.8 eV too high. Formation energies were checked only for 8 interstitial 3d metals in Si, and were 0.43 eV (16%) from measured ones on average, and mostly too low.", "formation_energies": "They are VASP's, all raised by 0.01 eV, which is our DFT code's difference from it on single points at a charge of −1, each with its own elements. That is because VASP's PAW files here are lighter."}, "values": {"host_band_gap_in_HSE06_eV": 1.09, "stable_charges": [0, -1], "further_charges_may_be_stable": true, "transition_levels": [{"charges": "0/-1", "above_valence_band_eV": 0.1, "below_conduction_band_eV": 1.0}], "formation_energy_with_fermi_level_at_valence_band_top_eV": {"0": 1.2, "-1": 1.29, "-2": 3.26}, "formation_energy_with_fermi_level_in_mid_gap_eV": 0.74, "growth_for_these_energies": {"favours_the_defect": "most", "chemical_potentials_from_elements_at_0_K_eV": {"Mn": -0.43, "Ga": -0.24}, "in_equilibrium_with": ["solid GaSb from the Materials Project", "solid MnSb from the Materials Project"]}, "unpaired_electrons": {"0": 4, "-1": 5}}, "bader_charges": {"method": "Bader's partition of r²SCAN+rVV10's density in our DFT code, on VASP's structures and spins, in units of e. They are usually much smaller than formal charges.", "by_the_cell's_charge": {"0": {"guest": 0.75, "atom_that_it_replaces": 0.4, "nearest_neighbours": [{"element": "Sb", "count": 4, "mean_charge": -1.25, "in_the_perfect_crystal": -1.12}]}, "−1": {"guest": 0.77, "atom_that_it_replaces": 0.4, "nearest_neighbours": [{"element": "Sb", "count": 4, "mean_charge": -1.32, "in_the_perfect_crystal": -1.12}]}}}, "second_code": {"method": "Our DFT code repeated the stable states in r²SCAN+rVV10 as single points on VASP's structures and spins, with its own PAW files and its own energies of the elements. It then searched each for a lower electronic state, with the spin free and the atoms held. The structures, the band edges, any change in a larger supercell and any hydrogen-like estimate are taken from the first calculation, so those aren't checked.", "levels_above_valence_band": {"(0/−1)": {"VASP_eV": 0.1, "dft_eV": 0.09, "difference_as_percent_of_the_gap": -0.2}}, "formation_energy_from_the_elements_in_mid_gap": {"VASP_eV": 0.55, "dft_eV": 0.56, "difference_as_percent": 0.9}, "search_by_charge": {"0": "It found no state more than 0.05 eV lower.", "−1": "It found no state more than 0.05 eV lower."}}}, "HSE06": {"method": {"name": "HSE06 supercell at one k-point, with the atoms relaxed from where r²SCAN+rVV10 left them after a search in PBEsol, and corrected for its size, with r²SCAN+rVV10's changes of energy in a larger supercell of 96 atoms at four k-points", "program": "Our DFT code, after the semilocal runs in VASP 6.6.1, with our own scripts for the search, the relaxations and the size correction", "known_error": "As it's run here, against 45 measured levels of 3d metals on a site (19 in Si or Ge), this method was 0.18 eV off on average, or 16% of the gap (101% at worst), where guessing mid-gap is 24% off. Any that it didn't find in the gap (7) count as at its edge. That missed our pass mark, since it often mistook the change from one guest to another. As it's run here, 30 levels of 3d metals were 0.18 eV from measured ones on average, or 21% of their mean depth. Any that it didn't find in the gap (5) count as at its edge. The tests of the method as it's run here weren't blind: the calculation, and our rules for which values count, were refined after results on those cases had been seen, though nothing was fitted to them."}, "values": {"host_band_gap_eV": 1.09, "stable_charges": [0, -1], "transition_levels": [{"charges": "0/-1", "above_valence_band_eV": 0.11, "below_conduction_band_eV": 0.98, "doubt": "Its hole may be widely spread, which in so small a cell makes it too deep"}]}}, "DD-RSH-CAM": {"method": {"name": "DD-RSH-CAM supercell at one k-point, with the atoms relaxed from where r²SCAN+rVV10 left them after a search in PBEsol, and corrected for its size, with r²SCAN+rVV10's changes of energy in a larger supercell of 96 atoms at four k-points", "program": "Our DFT code, after the semilocal runs in VASP 6.6.1, with our own scripts for the search, the relaxations and the size correction", "known_error": "As it's run here, against 42 measured levels of 3d metals on a site (19 in Si or Ge), this method was 0.23 eV off on average, or 19% of the gap (89% at worst), where guessing mid-gap is 24% off. Any that it didn't find in the gap (7) count as at its edge. That missed our pass mark, since it often mistook the change from one guest to another. It gave no value for 3 more. As it's run here, 27 levels of 3d metals were 0.44 eV from measured ones on average, or 51% of their mean depth. We count that as a miss. Any that it didn't find in the gap (7) count as at its edge. It gave no value for 3 more, which may be the harder ones. The tests of the method as it's run here weren't blind: the calculation, and our rules for which values count, were refined after results on those cases had been seen, though nothing was fitted to them."}, "values": {"host_band_gap_eV": 1.16, "stable_charges": [0, -1], "transition_levels": [{"charges": "0/-1", "above_valence_band_eV": 0.14, "below_conduction_band_eV": 1.02, "doubt": "Its hole may be widely spread, which in so small a cell makes it too deep"}]}}}, "agreement": "The functionals r²SCAN+rVV10, HSE06 and DD-RSH-CAM agree that this defect can turn negative (an acceptor level), and that it is stable at a charge of 0 and −1. A level counts here however deep it is, and needn't dope the crystal. Further charges may be stable in r²SCAN+rVV10. The one level that can be compared is (0/−1): r²SCAN+rVV10, HSE06 and DD-RSH-CAM put it 9%, 10% and 12% of the way up their gaps, and differ by 3% of the gap. These results aren't independent: the hybrids start from r²SCAN+rVV10's structures and spins, or from each other's, and try no other charge, and r²SCAN+rVV10 takes HSE06's band edges.", "formation_energy_from_the_elements_in_mid_gap": {"about": "The guest comes from its element at 0 K, and any atom that it replaces returns to its own, so no compound limits their chemical potentials. The Fermi level is in the middle of HSE06's gap, and each method has its own lowest charge there. The elements have r²SCAN's structures and magnetic orders in each method, but for weak moments and moves worth under 0.05 eV, and any change that r²SCAN found in a larger supercell is added in each. Unless it's noted otherwise, the r²SCAN and rev-vdW-DF2 values are VASP's, shifted by our DFT code's difference from it on single points in r²SCAN. The HSE06 value comes from the same code and supercells as its levels, with no dispersion forces. The rev-vdW-DF2 value comes from single points in VASP on r²SCAN's structures and spins, at each charge within 0.5 eV of the lowest in r²SCAN. HSE06's and rev-vdW-DF2's formation energies haven't been checked against measurements. HSE06's value rests on elemental Mn, and a hybrid is poorly suited to a magnetic metal.", "r²SCAN+rVV10": {"program": "VASP, shifted towards our DFT code", "charge": -1, "energy_eV": 0.56}, "HSE06": {"program": "our DFT code", "charge": -1, "energy_eV": -0.06, "by_charge_with_fermi_level_at_valence_band_top_eV": {"0": 0.37, "−1": 0.48}}, "rev-vdW-DF2": {"program": "VASP, shifted towards our DFT code", "charge": -1, "energy_eV": 1.18}, "agreement": {"on_the_sign": "too near zero to tell", "spread_eV": 1.24, "spread_as_percent_of_the_mean_size": 207}}, "explaining_quantities": {"about": "These are for the first supercell, and the charges that came out stable, except those whose energy is only an estimate. Each functional relaxes from the last one's structure, and stops once it's predicted to gain under 8 meV more (16 in r²SCAN, after its first step), so distances may be a few hundredths of an Å off its own minimum, or still the last one's. One k-point can split bonds that should be equal, by as much as 6% for a soft centre in a narrow gap, and so a splitting of that size doesn't show a real distortion. A guest's move off its site may be false too. Orbitals are Kohn–Sham ones at the supercell's one k-point, which misses the band edges, and count from that functional's own valence-band top with no correction for the cell's charge, so they aren't transition levels. The nearest atoms needn't all be bonded.", "host_band_edges_on_r²SCAN+rVV10's_structure_with_the_mean_potentials_aligned": {"r²SCAN+rVV10": {"valence_band_top_eV": 0.0, "conduction_band_bottom_eV": 0.73}, "HSE06": {"valence_band_top_eV": -0.23, "conduction_band_bottom_eV": 0.86}}, "host_static_permittivity_in_r²SCAN_principal_values": [13.6, 13.6, 13.6], "r²SCAN+rVV10": {"moments_and_shares": "within VASP's atomic spheres", "nearest_atoms_of_the_replaced_atom_Å": {"Sb": [2.65, 2.65, 2.65, 2.65]}, "by_charge": {"0": {"nearest_atoms_Å": {"Sb": [2.66, 2.67, 2.68, 2.68]}, "guest_off_its_site_Å": 0.02, "largest_move_of_a_host_atom_Å": 0.06, "the_cell's_moment_μB": 4, "moment_on_the_guest_μB": 4.15, "highest_filled_orbital": {"eV": -0.21, "percent_on_the_guest": 6}, "lowest_empty_orbital": {"eV": 0.15, "percent_on_the_guest": 11}}, "-1": {"nearest_atoms_Å": {"Sb": [2.68, 2.68, 2.68, 2.68]}, "guest_off_its_site_Å": 0.02, "largest_move_of_a_host_atom_Å": 0.04, "the_cell's_moment_μB": 5, "moment_on_the_guest_μB": 4.24, "highest_filled_orbital": {"eV": 0.09, "percent_on_the_guest": 12}, "lowest_empty_orbital": {"eV": 1.39, "percent_on_the_guest": 30}}}}, "HSE06": {"moments_and_shares": "Hirshfeld's and Voronoi's, in our DFT code", "nearest_atoms_of_the_replaced_atom_Å": {"Sb": [2.65, 2.65, 2.66, 2.66]}, "by_charge": {"0": {"nearest_atoms_Å": {"Sb": [2.69, 2.7, 2.71, 2.72]}, "guest_off_its_site_Å": 0.01, "largest_move_of_a_host_atom_Å": 0.08, "the_cell's_moment_μB": 4, "moment_on_the_guest_μB": 4.5, "highest_filled_orbital": {"eV": -0.21, "percent_on_the_guest": 3}, "lowest_empty_orbital": {"eV": 0.26, "percent_on_the_guest": 6}}, "-1": {"nearest_atoms_Å": {"Sb": [2.7, 2.7, 2.71, 2.71]}, "guest_off_its_site_Å": 0.01, "largest_move_of_a_host_atom_Å": 0.06, "the_cell's_moment_μB": 5, "moment_on_the_guest_μB": 4.58, "highest_filled_orbital": {"eV": 0.0, "percent_on_the_guest": 6}, "lowest_empty_orbital": {"eV": 1.82, "percent_on_the_guest": 7}}}}, "DD-RSH-CAM": {"moments_and_shares": "Hirshfeld's and Voronoi's, in our DFT code", "nearest_atoms_of_the_replaced_atom_Å": {"Sb": [2.66, 2.66, 2.66, 2.66]}, "by_charge": {"0": {"nearest_atoms_Å": {"Sb": [2.73, 2.73, 2.75, 2.75]}, "guest_off_its_site_Å": 0.01, "largest_move_of_a_host_atom_Å": 0.11, "the_cell's_moment_μB": 4, "moment_on_the_guest_μB": 4.71, "highest_filled_orbital": {"eV": -0.17, "percent_on_the_guest": 2}, "lowest_empty_orbital": {"eV": 0.33, "percent_on_the_guest": 5}}, "-1": {"nearest_atoms_Å": {"Sb": [2.73, 2.73, 2.74, 2.74]}, "guest_off_its_site_Å": 0.01, "largest_move_of_a_host_atom_Å": 0.08, "the_cell's_moment_μB": 5, "moment_on_the_guest_μB": 4.75, "highest_filled_orbital": {"eV": -0.01, "percent_on_the_guest": 4}, "lowest_empty_orbital": {"eV": 1.86, "percent_on_the_guest": 3}}}}}, "structure": {"host": {"relaxed_in": "r²SCAN+rVV10", "relaxed_by": "our DFT code", "cell": {"a": 4.338, "c": 6.129}, "sites": [["Ga", "1a", 0, 0, 0], ["Al", "1c", 0.5, 0.5, 0.5], ["Sb", "2g", 0, 0.5, 0.2487]], "starting_structure": "an ordered model of a disordered alloy, made by putting other elements into a structure from the Materials Project or the Crystallography Open Database and relaxing it with the learned potential PET-OMat"}, "defect_in_r²SCAN+rVV10": {"supercell_vectors_Å": [[-4.338, -8.677, -6.129], [4.338, -8.677, 6.129], [-8.677, 4.338, 6.129]], "the_16_nearest_atoms_from_the_guest_by_charge_Å": {"0": [["Sb", 2.18, 0.0, -1.53], ["Sb", -2.18, -0.01, -1.54], ["Sb", 0.0, -2.18, 1.55], ["Sb", 0.0, 2.18, 1.56], ["Ga", -0.01, 4.31, -0.03], ["Ga", 0.01, -4.32, -0.03], ["Al", -2.17, 2.18, 3.06], ["Al", 2.17, -2.19, 3.06], ["Al", -2.17, -2.19, 3.06], ["Al", 2.17, 2.19, 3.06], ["Ga", 4.35, 0.0, -0.03], ["Ga", -4.35, 0.0, -0.05], ["Al", -2.19, 2.14, -3.09], ["Al", 2.19, 2.14, -3.09], ["Al", 2.19, -2.15, -3.09], ["Al", -2.18, -2.15, -3.1]], "-1": [["Sb", 0.0, 2.2, 1.53], ["Sb", -0.01, -2.2, 1.53], ["Sb", -2.19, -0.01, -1.55], ["Sb", 2.19, 0.0, -1.55], ["Ga", -0.02, 4.33, 0.01], ["Al", -2.16, 2.19, 3.05], ["Al", 2.15, -2.2, 3.06], ["Ga", 0.0, -4.34, 0.01], ["Ga", 4.34, 0.01, -0.03], ["Al", 2.15, 2.21, 3.06], ["Al", -2.16, -2.2, 3.06], ["Al", -2.2, 2.14, -3.08], ["Al", 2.18, 2.15, -3.08], ["Ga", -4.35, -0.01, -0.05], ["Al", 2.19, -2.16, -3.08], ["Al", -2.2, -2.16, -3.08]]}}}, "notes": {"on all the methods": ["Charges from +4 to −2 were calculated, in a supercell of 48 atoms whose images lie 11.5 Å apart. There, at one mean-value k-point, away from Γ, VASP relaxed 59 defect structures with PBEsol, and then, with r²SCAN+rVV10, the best at each charge that the defect held. A relaxation stops, often at its first step in the second functional, once it is predicted to gain under 4 meV more in the first or 8 meV in the second (16 after its first step), and that gain is counted. One that runs out of steps may have up to 50 meV left. The size correction (after Kumagai and Oba) uses a static permittivity of 13.6. Of the structures in PBEsol, 20 began from random distortions, at charges of +1, 0 and −1. Where PBEsol left other forms near the best there, the lowest few were relaxed in r²SCAN+rVV10 too. That stage found no clearly lower state that is counted.", "Only the nearest neighbours are listed, so longer bonds may be left out.", "Every value leaves out spin–orbit coupling, which in r²SCAN+rVV10 narrows the host's gap by 0.21 eV (28%).", "The host was relaxed with its symmetry kept. On a coarser k-mesh that both codes took, VASP's gap with the supercell's PAW files differs from our DFT code's in HSE06 by +0.032 eV (+2.9%), and in DD-RSH-CAM by +0.132 eV (+11.2%). The conduction-band bottom is set by our DFT code's gap, so depths below it from VASP's cells would change by as much against VASP's own.", "DD-RSH-CAM's share of exact exchange comes from the electronic permittivity in r²SCAN, and wasn't made self-consistent. Fitted to the screening in the random-phase approximation on r²SCAN's bands, its inverse range is 1.15 Å⁻¹.", "The search can still miss a lower structure. In 91 settled defects of a random sample, twelve further random starting structures at each charge that they held lowered the least energy at some Fermi level by over 0.1 eV in 11, in r²SCAN's first supercell. The median of those falls was 0.4 eV (17% of the gap), and the largest 1.9 eV. Counting unstable charges too, 27 of 424 states fell by over 0.1 eV. This record's values include no such further random structures.", "To scale any error here, 0.1 eV is 9.1% of this crystal's gap in HSE06. The tests and other runs of ours that the methods' notes cite mostly used earlier builds of the programs."], "on r²SCAN+rVV10": ["Aligned by the mean electrostatic potential, HSE06's valence-band top lies 0.23 eV below r²SCAN+rVV10's, and its conduction-band bottom 0.13 eV above r²SCAN+rVV10's, whose gap is 0.73 eV with the supercell's settings. Unless it is said below, a deep level stays put while those edges move, so its depth changes by that edge's shift.", "With r²SCAN+rVV10, VASP also relaxed the states that are stable or nearly so in a larger supercell, of 96 atoms whose images lie 15.0 Å apart, and corrected them likewise. That changed their energies by +0.11 eV at 0 and +0.01 eV at −1. In that cell they and the perfect crystal were last relaxed with four k-points in place of one, which by itself changed their energies by up to 0.02 eV, except that a state with a trapped or a widely spread carrier kept one, and takes that change from a state without it. The results include those changes, while the structures are the first cell's. Any other charge takes the change of the nearest one that was repeated. Counting from the valence-band top, the first cell alone gave (0/−1) at 0.20 eV. A still larger cell might move (0/−1) by up to as much again, either way.", "At a charge of 0 the hole has a wide orbital made of the band's own states, so that hole's energy is counted from the valence-band top, and moves with it from r²SCAN to HSE06.", "At a charge of 0, with four unpaired electrons and 89% of the atoms' spin on one Mn, it has 4 Sb at 2.67 Å, where Ga had 4 Sb at 2.65 Å. At a charge of −1, with five unpaired electrons and 95% of the atoms' spin on one Mn, it has 4 Sb at 2.68 Å, where Ga had 4 Sb at 2.65 Å.", "These energies put the crystal 4 meV per atom above its competing phases of other formulas, which is within the functional's error, so it is taken as level with them, which narrows the chemical potentials' range or fixes them.", "Where Mn has a partly filled d or f shell, its levels are less sure, since r²SCAN misplaces such a shell. At a charge of +2 a state with four unpaired electrons lay lowest in PBEsol, but had some of its charge in a band. So the one that was kept, with two unpaired electrons, may be an excited state, and that charge more stable than it seems.", "With the Fermi level at the valence-band top, the formation energy is 2.13 eV at a charge of +2 and 1.50 eV at +1. By these runs those charges are never stable, and in a larger cell the defect may not keep them.", "No formation energy is given at a charge of +4, where the spin that lay lowest in PBEsol had some of its charge in a band, so that the one that was kept may be an excited state.", "At a charge of −2, where it isn't stable, the last carriers may be the band's own, which only so small a cell holds near the defect.", "The chemical potentials rest on energies at 0 K in r²SCAN+rVV10, by our DFT code, of the elements, the host and any competing phases, each relaxed within its symmetry and searched for lower magnetic states in small cells. Those phases were picked from lists of known and predicted crystals by earlier calculations and learned potentials' estimates, so one may have been missed. Unmeasured cells that seem to be only the host with a little of the guest weren't counted.", "The formation energy depends only on the difference between the two chemical potentials, and other pairs may give the same."], "on HSE06": ["Our DFT code then relaxed the perfect cell and eight of the defect's structures in HSE06, on the same lattice but without dispersion forces. The perfect cell's atoms moved by up to 0.01 Å, which gained 0.00 eV, and the defect's structures were given the same moves beforehand. The valence-band top and the gap of 1.09 eV are HSE06's by our DFT code for the crystal's own cell, whose atoms were relaxed likewise, but on a k-mesh and with its symmetry kept. That hardly changed the gap.", "A carrier is widely spread in the hybrid. In so small a cell such a hole's exchange with itself and the size correction tend to make its level too deep, and it may really be shallow.", "At each structure's end our DFT code searched for a lower electronic state, with the net spin free. The atoms were held in that search, so it can miss a state that is lower only once they have moved. At a charge of +2 it found a state 0.13 eV lower, with a net moment of 4.0 μB, which isn't counted, since a carrier is in a band or a wide orbital there, which gains too much by exchange with itself in so small a cell.", "With r²SCAN+rVV10, VASP also relaxed the states that are stable or nearly so in a larger supercell, of 96 atoms whose images lie 15.0 Å apart, and corrected them likewise. That changed their energies by +0.11 eV at 0 and +0.01 eV at −1. In that cell they and the perfect crystal were last relaxed with four k-points in place of one, which by itself changed their energies by up to 0.02 eV, except that a state with a trapped or a widely spread carrier kept one, and takes that change from a state without it. HSE06 wasn't run in that cell, and its energies at those charges are given the same changes. A still larger cell might move a level by up to as much again, either way. Any other charge takes the change of the nearest one that was repeated.", "As the Fermi level rises through the gap, the defect's charge goes from 0 to −1. (0/−1) lies 0.11 eV above the valence-band top and 0.98 eV below the conduction-band bottom. No positive state was found to be stable in the gap (though the crossing (+1/0) lies only 0.28 eV inside the valence band).", "Counting from the valence-band top, the study from r²SCAN+rVV10's energies, in the same gap, has (0/−1) at 0.09 eV.", "At a charge of 0, with four unpaired electrons and 88% of the atoms' spin on one Mn, it has 4 Sb at 2.71 Å, where Ga had 4 Sb at 2.65 Å. At a charge of −1, with five unpaired electrons and 91% of the atoms' spin on one Mn, it has 4 Sb at 2.71 Å, where Ga had 4 Sb at 2.65 Å.", "In HSE06 some of the charge is in a band at a charge of +4, so that state is left out.", "The defect's own relaxation in HSE06 gained 0.06 eV at +2, 0.04 eV at +1, 0.02 eV at 0, 0.01 eV at −1 and 0.03 eV at −2. At a charge of 0 a carrier has a wide orbital, which in so small a cell gains up to 0.09 eV too much by exchange with itself, so it may be bound that much less.", "Where Mn has a partly filled d or f shell, its levels are less sure, since its starting structures and spins come from semilocal functionals, and a hybrid too can misplace such a shell."], "on DD-RSH-CAM": ["Our DFT code then relaxed the perfect cell and eight of the defect's structures in DD-RSH-CAM, on the same lattice but without dispersion forces. The perfect cell's atoms moved by up to 0.02 Å, which gained 0.02 eV, and the defect's structures were given the same moves beforehand. The valence-band top and the gap of 1.16 eV are DD-RSH-CAM's by our DFT code for the crystal's own cell, whose atoms were relaxed likewise, but on a k-mesh and with its symmetry kept. That narrowed the gap by 0.01 eV. DD-RSH-CAM's share of exact exchange falls from 100% at short range to 8% at long range, which is the inverse of the crystal's electronic permittivity, and is half way between at 0.4 Å.", "A carrier is widely spread in the hybrid. In so small a cell such a hole's exchange with itself and the size correction tend to make its level too deep, and it may really be shallow.", "At each structure's end our DFT code searched for a lower electronic state, with the net spin free. The atoms were held in that search, so it can miss a state that is lower only once they have moved. At a charge of +2 it found a state 0.20 eV lower, with a net moment of 4.0 μB, which isn't counted, since a carrier is in a band or a wide orbital there, which gains too much by exchange with itself in so small a cell. At a charge of +1 it found a state 0.09 eV lower, with a net moment of 5.0 μB, which isn't counted, since a carrier is in a band or a wide orbital there, which gains too much by exchange with itself in so small a cell.", "With r²SCAN+rVV10, VASP also relaxed the states that are stable or nearly so in a larger supercell, of 96 atoms whose images lie 15.0 Å apart, and corrected them likewise. That changed their energies by +0.11 eV at 0 and +0.01 eV at −1. In that cell they and the perfect crystal were last relaxed with four k-points in place of one, which by itself changed their energies by up to 0.02 eV, except that a state with a trapped or a widely spread carrier kept one, and takes that change from a state without it. DD-RSH-CAM wasn't run in that cell, and its energies at those charges are given the same changes. A still larger cell might move a level by up to as much again, either way. Any other charge takes the change of the nearest one that was repeated.", "As the Fermi level rises through the gap, the defect's charge goes from 0 to −1. (0/−1) lies 0.14 eV above the valence-band top and 1.02 eV below the conduction-band bottom. No positive state was found to be stable in the gap (though the crossing (+1/0) lies only 0.26 eV inside the valence band).", "Counting from the valence-band top, the study from r²SCAN+rVV10's energies, in HSE06's gap of 1.1 eV, has (0/−1) at 0.09 eV. That puts (0/−1) 1.00 eV below HSE06's conduction-band bottom.", "At a charge of 0, with four unpaired electrons and 87% of the atoms' spin on one Mn, it has 4 Sb at 2.74 Å, where Ga had 4 Sb at 2.66 Å. At a charge of −1, with five unpaired electrons and 95% of the atoms' spin on one Mn, it has 4 Sb at 2.74 Å, where Ga had 4 Sb at 2.66 Å.", "In DD-RSH-CAM some of the charge is in a band at a charge of +4 and −2, so those are left out.", "The defect's own relaxation in DD-RSH-CAM gained 0.15 eV at +2, 0.11 eV at +1, 0.05 eV at 0 and 0.04 eV at −1. At a charge of 0 a carrier has a wide orbital, which in so small a cell gains up to 0.14 eV too much by exchange with itself, so it may be bound that much less.", "Where Mn has a partly filled d or f shell, its levels are less sure, since its starting structures and spins come from semilocal functionals, and a hybrid too can misplace such a shell."]}, "run_times": ["HSE06 single point, with a search for lower states, in our DFT code (48 atoms): 156 s on 8 vCPUs (AMD EPYC).", "HSE06 relaxation, with a search for lower states, in our DFT code, 9 runs (48 atoms): 374 to 2,143 s each on 8 vCPUs (AMD EPYC, Intel Xeon).", "HSE06 band edges of the host in our DFT code, 2 runs (4 atoms): 12 to 14 s each on 16 vCPUs (Intel Xeon).", "HSE06 relaxation of the host's own cell in our DFT code (4 atoms): 20 s on 8 vCPUs (Intel Xeon).", "DD-RSH-CAM single point, with a search for lower states, in our DFT code (48 atoms): 342 s on 8 vCPUs (Intel Xeon).", "DD-RSH-CAM relaxation, with a search for lower states, in our DFT code, 9 runs (48 atoms): 171 to 2,361 s each on 8 vCPUs (AMD EPYC, Intel Xeon).", "DD-RSH-CAM band edges of the host in our DFT code, 2 runs (4 atoms): 16 to 21 s each on 16 vCPUs (Intel Xeon).", "DD-RSH-CAM relaxation of the host's own cell in our DFT code (4 atoms): 11 s on 8 vCPUs (AMD EPYC).", "HSE06 single point of a reference in our DFT code, 2 runs (4 to 29 atoms): 24 to 716 s each on 8 vCPUs (AMD EPYC).", "r²SCAN+rVV10 single point, with a search for lower states, in our DFT code, 3 runs (48 atoms): 53 to 96 s each on 8 vCPUs (AMD EPYC).", "r²SCAN+rVV10 single point of a reference in our DFT code, 2 runs (4 to 29 atoms): 15 to 79 s each on 8 vCPUs (AMD EPYC, Intel Xeon)."]}